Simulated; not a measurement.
{"material": "amorphous As₂₈Ga₁₂Ge₁₁Se₄₉", "family": "selector and phase-change alloys", "design": {"base": "Se", "second": "Ge", "second_percent": 11, "third": "As", "third_percent": 28, "fourth": "Ga", "fourth_percent": 12}, "nominal_atomic_percent": {"As": 28.0, "Ga": 12.0, "Ge": 11.0, "Se": 49.0}, "method": "One cell of this glass, which learned potentials quenched from the melt and DFT then relaxed. One cell's values scatter about the glass's. The melts were cooled under a load, which was chosen to bring six trial glasses near their measured densities. So fast a quench leaves more disorder than a real glass has, and the composition may really crystallise or unmix. VASP then calculated the cells in r²SCAN+rVV10 at one k-point, without spin. A cell counts as relaxed if no force is over 0.15 eV/Å. A learned potential proposes how the ions follow a strain or a field, and directions in which it slides are pinned. That can leave one cell's modulus a fifth too high. The moduli are Voigt's averages, an upper bound. Neighbours are counted within 0.4 Å of the sum of their covalent radii but not across four-membered rings, and their means are over the atoms. The mean bond length averages each kind of bond's median. The formation energy is from the elements' crystals and molecules, whose runs had their own cutoff and k-meshes, with no correction. The electrons' responses are plain r²SCAN's. The spectrum is of independent electrons on a finer mesh, with the empty bands raised by HSE06's shift. Tauc's line is fitted where α is 100,000 to 400,000 per cm. The index is at 1550 nm, from that spectrum alone. The index leaves out the defects' absorption, below the Tauc gap or under 0.25 eV in r²SCAN. A nearly gapless cell's index can be a fifth from the others'.", "check_against_measurements": {"summary": "Against measurements on chalcogenide films and glasses, this method's mean error, and its root-mean-square error in a change, were: density 3% low and 4% (32 cases, and 1 with no value); Young's modulus 14% low and 20% (32 cases); index 7% high and 11% (18 cases); dielectric constant κ 4% high and 24% (8 cases, and 2 with no value); Tauc gap 22% low and 29% (27 cases). Over amorphous materials of all sorts, they were 1% high and 2% for 50 bond lengths, and 1% high and 13% for 53 coordination numbers. Between like materials the Tauc gap did no better than predicting no change. There were too few cases to judge dielectric constant κ. No formation energy or thermal conductivity was compared.", "properties": {"density": {"bar": "met", "least_change_taken_as_resolved": "10%"}, "Young's modulus": {"bar": "missed, with an error in a change of 20%, against a bar of 13% and 44% for predicting no change", "least_change_taken_as_resolved": "22%"}, "refractive index": {"bar": "missed, with an error in a change of 11%, against a bar of 3.5% and 22% for predicting no change", "least_change_taken_as_resolved": "13%"}, "mean bond length": {"bar": "missed, with an error in a change of 2.7% among films, against a bar of 2% and 22% for predicting no change", "least_change_taken_as_resolved": "4%"}, "mean coordination number": {"bar": "missed, with an error in a change of 13% (15% among films), against a bar of 10% and 69% for predicting no change", "least_change_taken_as_resolved": "17%"}}, "failed": {"Tauc gap, between like materials": "an error in a change of 29%, against a bar of 9% and 24% for predicting no change"}}, "atoms_in_the_cell": {"As": 28, "Ga": 12, "Ge": 11, "Se": 49}, "density_g_per_cm3": 4.634, "youngs_modulus_gpa": 23.801, "mean_coordination": 2.84, "mean_bond_length_angstrom": 2.431, "formation_energy_ev_per_atom": -0.212, "bulk_modulus_gpa": 18.434, "shear_modulus_gpa": 9.263, "failures": [], "structure_from_the_learned_potential": {"cubic_cell_side_angstrom": 13.943, "positions_angstrom": {"As": [[12.134, 13.797, 8.325], [0.33, 3.9, 10.08], [0.489, 11.898, 9.948], [1.881, 4.405, 0.881], [3.904, 10.574, 6.569], [3.063, 4.785, 3.009], [1.891, 6.896, 3.275], [2.205, 5.355, 6.918], [3.904, 10.813, 4.025], [13.824, 6.104, 6.582], [4.387, 11.048, 0.847], [5.247, 8.749, 0.716], [1.779, 7.84, 10.232], [2.031, 5.53, 9.361], [8.159, 11.581, 11.085], [10.475, 0.617, 11.549], [1.647, 11.951, 3.842], [5.916, 11.646, 9.955], [12.377, 12.387, 3.885], [3.983, 4.377, 10.482], [13.215, 0.398, 6.176], [13.439, 4.869, 12.146], [2.265, 2.611, 10.982], [2.823, 1.641, 8.772], [6.325, 12.296, 13.898], [3.028, 10.716, 12.739], [9.176, 13.941, 13.646], [10.305, 9.491, 1.579]], "Ga": [[12.136, 2.238, 1.33], [9.809, 4.358, 13.273], [13.038, 9.09, 4.697], [5.435, 6.846, 4.377], [13.452, 12.761, 0.254], [3.83, 0.176, 6.084], [8.447, 2.921, 2.523], [8.081, 3.522, 5.58], [7.16, 9.007, 2.245], [12.494, 9.255, 12.472], [9.302, 4.0, 9.123], [1.218, 1.269, 1.285]], "Ge": [[4.926, 9.853, 11.387], [1.039, 6.774, 12.39], [9.651, 6.908, 4.012], [7.225, 1.508, 13.469], [11.672, 6.148, 10.921], [1.616, 2.913, 7.004], [13.819, 5.493, 4.12], [5.291, 13.174, 11.786], [8.286, 9.618, 7.807], [7.437, 6.653, 7.785], [5.952, 12.076, 6.48]], "Se": [[7.413, 5.375, 9.727], [6.923, 2.062, 4.098], [11.116, 0.22, 4.985], [13.771, 2.006, 3.041], [13.392, 1.161, 13.426], [0.678, 9.938, 3.052], [11.584, 12.136, 1.595], [0.133, 8.464, 6.765], [9.317, 9.87, 9.918], [7.567, 3.773, 0.371], [5.264, 5.514, 2.423], [6.691, 9.015, 12.735], [3.137, 2.395, 0.507], [4.18, 7.742, 10.513], [2.414, 12.358, 7.015], [0.134, 8.276, 0.01], [8.502, 10.98, 2.082], [6.788, 8.751, 4.558], [12.489, 8.277, 10.284], [6.155, 8.633, 8.107], [5.976, 1.503, 11.447], [12.98, 11.669, 12.018], [11.211, 10.605, 4.941], [3.251, 7.69, 5.039], [12.223, 7.232, 3.361], [1.706, 12.8, 1.402], [9.487, 2.835, 11.36], [4.68, 3.197, 8.514], [13.168, 2.715, 6.762], [11.556, 4.471, 0.889], [2.738, 2.011, 5.096], [8.971, 13.57, 9.945], [10.284, 9.832, 13.164], [9.805, 4.318, 4.003], [8.969, 2.373, 7.46], [3.046, 5.882, 13.335], [9.539, 7.668, 7.243], [6.364, 5.286, 6.142], [11.348, 5.144, 8.809], [9.749, 6.484, 12.231], [5.898, 0.394, 1.166], [5.796, 0.264, 7.459], [5.172, 12.89, 4.25], [8.278, 11.559, 6.459], [8.889, 7.323, 1.606], [9.967, 1.068, 1.768], [12.646, 11.422, 8.397], [2.92, 12.981, 11.943], [0.152, 0.319, 9.693]]}}, "structure_relaxed_by_dft": {"cubic_cell_side_angstrom": 13.966, "positions_angstrom": {"As": [[12.11, 13.842, 8.392], [0.304, 3.859, 10.176], [0.478, 11.901, 9.947], [1.869, 4.468, 0.894], [3.924, 10.596, 6.512], [3.099, 4.809, 3.008], [1.98, 6.918, 3.502], [2.137, 5.377, 7.015], [3.906, 10.888, 3.974], [13.826, 6.088, 6.545], [4.435, 11.057, 0.808], [5.246, 8.739, 0.662], [1.577, 7.924, 10.245], [1.932, 5.572, 9.471], [8.094, 11.581, 11.135], [10.48, 0.626, 11.523], [1.632, 12.038, 3.873], [5.877, 11.682, 9.962], [12.416, 12.431, 3.865], [3.987, 4.526, 10.534], [13.16, 0.387, 6.204], [13.454, 4.891, 12.233], [2.329, 2.689, 11.059], [2.908, 1.72, 8.817], [6.379, 12.309, 13.863], [3.015, 10.678, 12.77], [9.171, 13.944, 13.587], [10.294, 9.497, 1.567]], "Ga": [[12.169, 2.175, 1.283], [9.814, 4.338, 13.27], [13.002, 9.133, 4.762], [5.564, 6.753, 4.456], [13.514, 12.768, 0.242], [3.834, 0.185, 6.069], [8.503, 2.876, 2.472], [8.254, 3.46, 5.542], [7.133, 9.003, 2.223], [12.464, 9.308, 12.55], [9.41, 3.993, 9.099], [1.231, 1.256, 1.275]], "Ge": [[4.883, 9.856, 11.346], [0.977, 6.856, 12.44], [9.654, 6.863, 4.031], [7.215, 1.511, 13.461], [11.681, 6.159, 11.006], [1.641, 2.866, 7.007], [13.773, 5.447, 4.087], [5.223, 13.207, 11.81], [8.338, 9.673, 7.813], [7.596, 6.675, 7.792], [5.976, 12.125, 6.434]], "Se": [[7.533, 5.382, 9.722], [7.039, 2.011, 4.097], [11.113, 0.238, 4.946], [13.775, 1.956, 3.025], [13.446, 1.134, 13.413], [0.797, 9.899, 3.257], [11.641, 12.122, 1.57], [13.902, 8.426, 6.88], [9.283, 9.875, 9.967], [7.582, 3.781, 0.356], [5.291, 5.549, 2.422], [6.649, 8.929, 12.662], [3.156, 2.45, 0.575], [4.023, 7.908, 10.23], [2.406, 12.382, 6.972], [0.054, 8.307, 0.095], [8.495, 10.977, 2.132], [6.698, 8.808, 4.554], [12.451, 8.314, 10.364], [6.225, 8.599, 8.078], [5.913, 1.516, 11.448], [12.997, 11.707, 12.047], [11.206, 10.681, 4.968], [3.333, 7.42, 5.336], [12.22, 7.259, 3.408], [1.733, 12.806, 1.397], [9.448, 2.83, 11.34], [4.689, 3.355, 8.533], [13.219, 2.731, 6.74], [11.603, 4.425, 0.838], [2.766, 2.044, 5.071], [8.905, 13.58, 9.985], [10.228, 9.872, 13.185], [9.912, 4.293, 3.909], [9.167, 2.349, 7.428], [3.016, 5.939, 13.332], [9.673, 7.761, 7.249], [6.566, 5.239, 6.158], [11.464, 5.163, 8.867], [9.772, 6.503, 12.318], [5.971, 0.366, 1.173], [5.807, 0.291, 7.425], [5.19, 12.949, 4.203], [8.313, 11.66, 6.521], [8.883, 7.332, 1.625], [9.987, 1.018, 1.696], [12.632, 11.474, 8.397], [2.834, 12.938, 11.97], [0.193, 0.306, 9.673]]}}, "run_times": ["melt and quench on a learned NEP in LAMMPS, and an anneal on PET-MAD-S 1.6, 6 runs (100 atoms): 850 to 1,351 s each on 4 vCPUs (AMD EPYC, Intel Xeon).", "r²SCAN+rVV10 relaxation in VASP, 6 runs (100 atoms): 385 to 991 s each on 16 vCPUs (AMD EPYC, Intel Xeon).", "r²SCAN response to a field in VASP, with no result, 2 runs: 66 to 90 s each on 16 vCPUs (AMD EPYC, Intel Xeon).", "r²SCAN+rVV10 elastic constants in VASP, 6 runs (100 atoms): 727 to 1,283 s each on 16 vCPUs (AMD EPYC, Intel Xeon).", "HSE06 levels in VASP, 4 runs (100 atoms): 212 to 287 s each on 16 vCPUs (AMD EPYC).", "r²SCAN optical spectrum in VASP, 4 runs (100 atoms): 710 to 791 s each on 16 vCPUs (AMD EPYC, Intel Xeon).", "r²SCAN response to a field in VASP, 2 runs (100 atoms): 1,192 to 3,056 s each on 16 vCPUs (AMD EPYC, Intel Xeon).", "r²SCAN+rVV10 force constants in VASP, 2 runs (100 atoms): 380 to 541 s each on 16 vCPUs (AMD EPYC, Intel Xeon)."]}